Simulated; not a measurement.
{"formula": "Sc4ZnSnN2", "space_group": "P-6m2", "property": "plasma frequency and Fermi velocity", "method": {"name": "r²SCAN", "program": "The DFT code and BoltzTraP2 26.3.1", "known_error": "In our tests on 28 metals, its plasma frequencies missed the measured ones by 13% in the median and were mostly too high, most of all in the magnets Fe and FeSn, at 1.7 and 2.6 times the measured."}, "notes": ["BoltzTraP2 interpolated the bands from 924 irreducible k-points. The sums over the Fermi surface are at 300 K, without spin–orbit coupling. The plasma frequency is Drude's, unscreened. All electrons are taken to have one mean free path λ, which isn't calculated. Correlations that make electrons heavier are left out."], "structure": {"cell": {"a": 3.261, "c": 14.204}, "sites": [["Sc", "2g", 0, 0, 0.328], ["Sc", "2h", "1/3", "2/3", 0.1574], ["Zn", "1a", 0, 0, 0], ["Sn", "1d", "1/3", "2/3", 0.5], ["N", "2i", "2/3", "1/3", 0.2475]], "relaxed_in": "r²SCAN", "starting_structure": "a calculated one from the Open Quantum Materials Database"}, "values": {"plasma_frequency_eV": 3.32, "rms_fermi_velocity_1e5_m_per_s": 3.14, "resistivity_times_mean_free_path_1e-16_ohm_m2": 18.3, "lowest_plasma_frequency_eV": 1.4, "highest_plasma_frequency_eV": 3.94, "resistivity_times_mean_free_path_along_best_axis_1e-16_ohm_m2": 13.3, "resistivity_times_mean_free_path_along_worst_axis_1e-16_ohm_m2": 69.2}, "ground_state": {"method": "r²SCAN", "program": "dft", "energy_above_hull_meV_per_atom": 137, "magnetic_order": "none"}, "notes_on_the_results": {"notes": ["The plasma frequency is 3.94 eV in the ab plane and 1.40 along c, with a root mean square of 3.32. On their own k-mesh, these sums have 0.70 states per eV and atom at the Fermi level.", "The resistivity times λ is 13.3 × 10⁻¹⁶ Ω m² in the ab plane and 69.2 along c, with a harmonic mean of 18.3."]}, "run_times": {"this_property": ["r²SCAN single point with band energies, 2 runs (8 atoms, 432 k-points): 24 s (bands at 72 k-points) and 31 s (bands at 132 k-points) on 4 vCPUs (Intel Xeon).", "r²SCAN single point with band energies, 5 runs (8 atoms, 432 k-points): from 9 s (bands at 320 k-points) to 33 s (bands at 924 k-points) on 16 vCPUs, summing to 80 s.", "BoltzTraP2, band interpolation and Boltzmann transport, 4 runs (8 atoms, 5 bands): from 5 s (72 irreducible k-points) to 17 s (924 irreducible k-points) on 4 vCPUs (AMD EPYC), summing to 35 s.", "Together these used 27 vCPU-minutes."]}}